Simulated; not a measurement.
{"formula": "BaZnSnF6", "space_group": "P3", "property": "large polarons", "method": {"name": "r²SCAN, by Fröhlich's model and Feynman's solution of it, from the band masses, the Born charges and the vibrations at Γ", "program": "dft", "known_error": "In our tests on six simple semiconductors and halides, the electrons' coupling lay within 20% of the value that follows from measurements in five (listed by Devreese, arXiv:cond-mat/0004497) and was half of it in CuCl (whose measured phonon we took from memory), and holes, edges of d or f bands and compounds of Pb, Bi or Po weren't tested."}, "notes": ["Spin–orbit coupling is left out. Where an edge is made of the levels of Sn, other than s levels, it can change that carrier's mass severalfold, and the other values change with the mass.", "Masses are in electron masses, at the polar phonons' energy from each band edge, and α is the Fröhlich coupling. The model leaves out short-range forces, which can trap a carrier whatever its α.", "Here k is in the reciprocal vectors of the cell that is given.", "The remaining notes are on the crystal's structure and ground state.", "The gap of a halide in r²SCAN is typically 25 to 35% too narrow, by our tests."], "caution": "Some of these results are doubtful; see the notes after them.", "structure": {"cell": {"a": 5.852, "c": 4.541}, "sites": [["Ba", "1a", 0, 0, 0], ["Zn", "1b", "1/3", "2/3", 0.3567], ["Sn", "1c", "2/3", "1/3", 0.4383], ["F", "3d", 0.1032, 0.7852, 0.5371], ["F", "3d", 0.4678, 0.0173, 0.1078]], "relaxed_in": "r²SCAN", "starting_structure": "a calculated one from the Alexandria database"}, "values": {"electron_frohlich_coupling": 5.76, "electron_polaron_binding_meV": null, "electron_polaron_mass_m_e": null, "hole_frohlich_coupling": 11.8, "hole_polaron_binding_meV": null, "hole_polaron_mass_m_e": null, "mean_longitudinal_polar_phonon_meV": 37}, "ground_state": {"method": "r²SCAN", "program": "dft", "energy_above_hull_meV_per_atom": 49, "magnetic_order": "none"}, "notes_on_the_results": {"notes": ["ε∞ is 2.81 and ε₀ is 34.4, and 1/ε∞ − 1/ε₀, as a mean over directions, is 0.322. The longitudinal polar modes that screen most lie between 20 and 54 meV.", "Electrons, at M: the conductivity mass is 0.80, and α uses ⟨√m⟩² = 0.83. Summed over the polar modes, α is 5.76, and with a mean phonon of 37 meV the length √(ħ/2mω) is 11.2 Å. The polaron is bound by 235 meV, and its mass is 5.5. The polaron's binding and mass count as no value, since so strongly coupled a carrier may well trap itself and hop, which a large polaron's model doesn't describe.", "Holes, at a point near k = (0.33, 0.33, 0.48): the conductivity mass is 3.5, and α uses ⟨√m⟩² = 3.5. Summed over the polar modes, α is 11.84, and with a mean phonon of 37 meV the length √(ħ/2mω) is 5.4 Å. The polaron is bound by 654 meV, and its mass is 930. The polaron's binding and mass count as no value, since so strongly coupled a carrier may well trap itself and hop, which a large polaron's model doesn't describe. At 0.36 Å⁻¹ from this edge the band is still within 0.04 eV of it, where even the heaviest fitted mass would put it 0.12 eV away. So the band is flatter along that way than the model takes it to be, or has another valley there, and these carriers' values are rough."]}, "run_times": {"this_property": ["r²SCAN DFPT Γ-point phonons, permittivity and Born charges with their ground state (9 atoms, 80 k-points, further k-points of its own for the field's response): 15 s on 16 vCPUs (Intel Xeon).", "r²SCAN single point with band energies (9 atoms, 80 k-points, bands at 189 k-points): 6 s on 16 vCPUs (AMD EPYC).", "r²SCAN single point with band energies, 2 runs (9 atoms, 80 k-points): 5 s (bands at 1 k-point) and 11 s (bands at 134 k-points) on 4 vCPUs (AMD EPYC).", "Together these used 6.7 vCPU-minutes."]}}